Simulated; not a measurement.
{"formula": "Ti3CSe", "space_group": "Cmcm", "property": "plasma frequency and Fermi velocity", "method": {"name": "r²SCAN", "program": "The DFT code and BoltzTraP2 26.3.1", "known_error": "In our tests on 28 metals, its plasma frequencies missed the measured ones by 13% in the median and were mostly too high, most of all in the magnets Fe and FeSn, at 1.7 and 2.6 times the measured."}, "notes": ["BoltzTraP2 interpolated the bands from 684 irreducible k-points. The sums over the Fermi surface are at 300 K, without spin–orbit coupling. The plasma frequency is Drude's, unscreened. All electrons are taken to have one mean free path λ, which isn't calculated. Correlations that make electrons heavier are left out."], "values": {"plasma_frequency_eV": 2.47, "rms_fermi_velocity_1e5_m_per_s": 2.8, "resistivity_times_mean_free_path_1e-16_ohm_m2": 24.7, "lowest_plasma_frequency_eV": 2.01, "highest_plasma_frequency_eV": 2.72, "resistivity_times_mean_free_path_along_best_axis_1e-16_ohm_m2": 20.4, "resistivity_times_mean_free_path_along_worst_axis_1e-16_ohm_m2": 38.8}, "structure": {"cell": {"a": 3.244, "b": 10.604, "c": 8.025}, "sites": [["Ti", "4c", 0, 0.0546, 0.25], ["Ti", "8f", 0, 0.3732, 0.0552], ["C", "4a", 0, 0, 0], ["Se", "4c", 0, 0.7418, 0.25]], "relaxed_in": "r²SCAN", "starting_structure": "a calculated one from the Alexandria database"}, "ground_state": {"method": "r²SCAN", "program": "dft", "energy_above_hull_meV_per_atom": 0, "magnetic_order": "none"}, "notes_on_the_results": {"notes": ["The plasma frequency is 2.72 eV along c, 2.61 along a and 2.01 along b, with a root mean square of 2.47. On their own k-mesh, these sums have 0.41 states per eV and atom at the Fermi level.", "The resistivity times λ is 20.4 × 10⁻¹⁶ Ω m² along a, 21.3 along c and 38.8 along b, with a harmonic mean of 24.7."]}, "run_times": {"this_property": ["r²SCAN single point with band energies, 5 runs (10 atoms, 320 k-points): from 8 s (bands at 114 k-points) to 17 s (bands at 320 k-points) on 16 vCPUs (AMD EPYC), summing to 65 s.", "BoltzTraP2, band interpolation and Boltzmann transport, 3 runs (10 atoms): from 3 s (7 bands, 114 irreducible k-points) to 4 s (8 bands, 684 irreducible k-points) on 4 vCPUs (AMD EPYC), summing to 10 s.", "Together these used 18 vCPU-minutes."]}}